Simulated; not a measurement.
{"formula": "GaAs", "crystal": "GaAs", "space_group": "F-43m", "property": "how much a point defect lowers the lattice thermal conductivity", "of": {"defect": "H between the atoms", "charge": -1, "unpaired_electrons": 0, "masses_amu": {"H": 1.0}, "1e20_per_cm3_as_percent_of_the_atoms": 0.23}, "series": ["Defects between the atoms in GaAs, at a charge of −1, as scatterers of heat", "H between the atoms in GaAs, at each charge, as a scatterer of heat", "H between the atoms in different crystals, at a charge of −1, as a scatterer of heat"], "method": {"programs": "VASP 6.6.1 for the forces, phono3py 4.13 for three-phonon scattering and the Boltzmann equation, FourPhonon 1.3 for four-phonon scattering, and our own scripts for the sum over the three lowest branches, isotope scattering (by Tamura's formula), relaxations, force constants and T-matrix", "steps": ["The defect's spin and starting structure were taken from a separate search of ours in VASP, among several structures. By that search's energies in r²SCAN, set against HSE06's band edges, this is its stable charge for Fermi levels from 0.86 to 1.36 eV above the valence-band top, in a gap of 1.36 eV.", "It was relaxed in r²SCAN in supercells of 64 and 216 sites, and from r²SCAN's structure in HSE06 and in PBEsol in 64, each at that method's own lattice constants, in a uniform background charge. Since one k-point can distort a defect in the small supercell, r²SCAN relaxed it there with 4 symmetric ones, and the force that one alone then leaves was taken out of the other two methods' relaxations. Its distances and stretching constants are given for the large supercell in r²SCAN, and for the small one in the other two.", "In each of those, force constants were calculated for the guest and its first neighbours, and for any far-moved or spin-bearing atoms and their neighbours, by moves of ±0.02 Å, with symmetry used for equivalent atoms. HSE06 and PBEsol take the change from the small supercell to the large one from r²SCAN. Further out, to about 11 Å, the change in the force constants comes from the defect's strain and the pure crystal's third-order constants.", "Each phonon's rate of scattering is the T-matrix's, which holds to all orders for one defect in an endless crystal (after Mingo and others, 2010). It's averaged over the defect's orientations, multiplied by the concentration, and added to the phonon's other rates. A rate that is given for a frequency is a weighted mean over the phonons within about 12% of it, each scaled to it as the fourth power (or within about 20% and as the square, for the pure crystal's). So near a sharp resonance it can be far from the rate at that very frequency. Mass and bonds interfere, so their separate parts don't add up to the whole. A resonance here is a frequency at which one scattering channel's phase shift rises through an odd multiple of π/2, where that channel scatters as strongly as it can. It may be sharp or very broad, and is counted only if the shift goes on by at least 0.1π before it falls back. The shifts are found with the crystal's spectrum smoothed over about 0.2% of its highest frequency, so a resonance that needs a sharper feature of that spectrum, such as a flat band's edge, isn't counted. In 200 tests on coarser grids of frequencies and wavevectors, 96% gave the same result within 3%. In the others the lowest resonance moved by up to 60%, or was found on only one grid.", "The pure crystal was relaxed in each method, at 0 K and with no thermal expansion. HSE06's was relaxed in r²SCAN with the hybrid's change in the forces and stress added, as found in a supercell of 64 atoms.", "Its harmonic force constants come from moving each atom by ±0.02 Å, in r²SCAN in a supercell of 216 atoms. HSE06's and PBEsol's are those, plus the method's own difference from r²SCAN in 64 atoms. Each supercell has one k-point, away from Γ, and a cutoff of 420 eV. The host's Ga has its d shell in the PAW core. The dipoles' long-range part has VASP's Born charges in PBEsol, and the electronic permittivity in r²SCAN from our DFT code. It's multiplied by 1.01 in HSE06 and 0.88 in PBEsol, as fitted to their distant force constants.", "Its third- and fourth-order constants were fitted to the forces in small, randomly shaken supercells, in r²SCAN and in PBEsol. HSE06 has no fit of its own. It takes r²SCAN's, with the third order multiplied by 1.03, the ratio of the two methods' cubic forces in one shaken supercell.", "The conductivity is the lattice's alone, with three-phonon, four-phonon and natural isotope scattering, and is a mean over directions unless one is named. Relaxation times were summed over a mesh of 29,791 wavevectors, except in the three lowest branches, which our own script summed over 6,000 distinct ones that crowd towards Γ. There the three- and four-phonon rates are interpolated, with the three-phonon ones near Γ calculated on meshes two and four times as fine. For longer waves than were calculated, both are taken to fall as the square of the frequency. What the full solution of the Boltzmann equation adds to the relaxation times' result was taken from a mesh of 9,261 wavevectors, and the tunnelling between branches was added."], "known_error": "This method missed our pass mark against measurements at 300 K. For 11 impurities that give few free carriers, r²SCAN's added thermal resistivity is typically off by a factor of 1.6, either way, where the mark was 1.5. The worst three are off by 2.5 to 3, and the conductivity itself typically by 22%. Of 21 pairs of their samples that differ clearly, 15 are in the right order. A twelfth impurity gave no result. No interstitial is in that check. It's much worse for dopants that give free carriers. For five in Si, 3C-SiC and GaN, the measured added resistivity is typically four times r²SCAN's, and can be far more, probably because the carriers' own scattering is left out. So these values aren't those of a crystal with that many free carriers. The change in the force constants is cut off beyond the nearest atoms, in every method alike. Against r²SCAN's own forces for a frozen sound wave, on ten dopants, that put the bonds' part of the scattering off by about 10% in the middle of the acoustic band, and by a typical factor of 1.5 (2.7 at worst) at the lowest frequencies tested, either way. Against published calculations of 12 defects, r²SCAN's added resistivity is within 40% for nine. For three shallow dopants it's about two to four times smaller than theirs, which we haven't explained."}, "results": {"r²SCAN": {"mean_conductivity_at_300_K_without_free_carriers_W_per_m_K": {"pure": 43.2, "1e17 per cm³": 43.1, "1e18 per cm³": 42.5, "1e19 per cm³": 38.2, "1e20 per cm³": 24.5, "1e21 per cm³": 10.8}, "defects_per_cm3_that_lower_it_by": {"a tenth": 8.3e+18, "half": 1.5e+20}, "with_1e20_defects_per_cm3": {"fall_at_300_K_percent": 43, "added_thermal_resistivity_at_300_K_m_K_per_kW": 18, "conductivity_at_300_K_with_part_of_the_scattering_W_per_m_K": {"the change of the bonds alone, as if the guest had no mass": 24.5}, "other_conductivities_W_per_m_K": {"at 200 K": {"pure": 70.5, "with_defects": 34.0}, "at 400 K": {"pure": 30.7, "with_defects": 19.3}, "at 600 K": {"pure": 19.0, "with_defects": 13.5}, "with boundaries that limit free paths to 20 nm, at 300 K": {"pure": 7.19, "with_defects": 5.56}, "with boundaries that limit free paths to 100 nm, at 300 K": {"pure": 16.6, "with_defects": 10.2}, "with boundaries that limit free paths to 1000 nm, at 300 K": {"pure": 31.2, "with_defects": 16.5}}, "below_which_half_of_the_heat_is_carried_by_relaxation_times_at_300_K": {"frequency_THz": {"pure": 1.8}, "free_path_nm": {"pure": 190}}, "mean_scattering_rates_of_phonons_at_300_K_per_ns": {"0.5 THz": {"by_the_defects": 0.042, "by_their_bonds_alone": 0.042, "in_the_pure_crystal": 2.2}, "1 THz": {"by_the_defects": 1.0, "by_their_bonds_alone": 1.0, "in_the_pure_crystal": 4.8}, "1.5 THz": {"by_the_defects": 33, "by_their_bonds_alone": 33, "in_the_pure_crystal": 9.0}, "2 THz": {"by_the_defects": 71, "by_their_bonds_alone": 71, "in_the_pure_crystal": 30}, "3 THz": {"by_the_defects": 41, "by_their_bonds_alone": 41, "in_the_pure_crystal": 49}, "4 THz": {"by_the_defects": 89, "by_their_bonds_alone": 89, "in_the_pure_crystal": 85}}}, "lowest_resonance": {"frequency_THz": 1.7}, "the_guest's_neighbours": [{"to": "1 Ga", "distance_Å": 1.67, "stretching_constant_eV_per_Å2": 6.2}, {"to": "3 Ga", "distance_Å": 2.47, "stretching_constant_eV_per_Å2": -0.6}, {"to": "3 As", "distance_Å": 2.89, "stretching_constant_eV_per_Å2": 1.3}, {"to": "3 As", "distance_Å": 2.9, "stretching_constant_eV_per_Å2": 0.6}], "principal_stiffnesses_against_moving_that_atom_alone_eV_per_Å2": {"H": [2.1, 2.1, 8.4]}}, "HSE06": {"mean_conductivity_at_300_K_without_free_carriers_W_per_m_K": {"pure": 46.9, "1e17 per cm³": 46.8, "1e18 per cm³": 46.2, "1e19 per cm³": 41.5, "1e20 per cm³": 26.5, "1e21 per cm³": 11.7}, "defects_per_cm3_that_lower_it_by": {"a tenth": 8.2e+18, "half": 1.5e+20}, "with_1e20_defects_per_cm3": {"fall_at_300_K_percent": 44, "added_thermal_resistivity_at_300_K_m_K_per_kW": 16, "conductivity_at_300_K_with_part_of_the_scattering_W_per_m_K": {"the change of the bonds alone, as if the guest had no mass": 26.5}, "other_conductivities_W_per_m_K": {"at 200 K": {"pure": 76.5, "with_defects": 36.8}, "at 400 K": {"pure": 33.4, "with_defects": 20.9}, "at 600 K": {"pure": 20.8, "with_defects": 14.7}, "with boundaries that limit free paths to 20 nm, at 300 K": {"pure": 7.42, "with_defects": 5.74}, "with boundaries that limit free paths to 100 nm, at 300 K": {"pure": 17.3, "with_defects": 10.7}, "with boundaries that limit free paths to 1000 nm, at 300 K": {"pure": 33.3, "with_defects": 17.5}}, "below_which_half_of_the_heat_is_carried_by_relaxation_times_at_300_K": {"frequency_THz": {"pure": 1.8}, "free_path_nm": {"pure": 220}}, "mean_scattering_rates_of_phonons_at_300_K_per_ns": {"0.5 THz": {"by_the_defects": 0.038, "by_their_bonds_alone": 0.038, "in_the_pure_crystal": 1.9}, "1 THz": {"by_the_defects": 0.9, "by_their_bonds_alone": 0.89, "in_the_pure_crystal": 4.4}, "1.5 THz": {"by_the_defects": 17, "by_their_bonds_alone": 17, "in_the_pure_crystal": 7.9}, "2 THz": {"by_the_defects": 79, "by_their_bonds_alone": 79, "in_the_pure_crystal": 27}, "3 THz": {"by_the_defects": 42, "by_their_bonds_alone": 42, "in_the_pure_crystal": 50}, "4 THz": {"by_the_defects": 96, "by_their_bonds_alone": 96, "in_the_pure_crystal": 70}}}, "lowest_resonance": {"frequency_THz": 1.8}, "the_guest's_neighbours": [{"to": "1 Ga", "distance_Å": 1.68, "stretching_constant_eV_per_Å2": 6.1}, {"to": "3 Ga", "distance_Å": 2.47, "stretching_constant_eV_per_Å2": -0.6}, {"to": "3 As", "distance_Å": 2.88, "stretching_constant_eV_per_Å2": 0.6}, {"to": "3 As", "distance_Å": 2.9, "stretching_constant_eV_per_Å2": 1.3}], "principal_stiffnesses_against_moving_that_atom_alone_eV_per_Å2": {"H": [2.1, 2.1, 8.2]}}, "PBEsol": {"mean_conductivity_at_300_K_without_free_carriers_W_per_m_K": {"pure": 36.9, "1e17 per cm³": 36.9, "1e18 per cm³": 36.2, "1e19 per cm³": 32.2, "1e20 per cm³": 21.1, "1e21 per cm³": 9.87}, "defects_per_cm3_that_lower_it_by": {"a tenth": 7e+18, "half": 1.6e+20}, "with_1e20_defects_per_cm3": {"fall_at_300_K_percent": 43, "added_thermal_resistivity_at_300_K_m_K_per_kW": 20, "conductivity_at_300_K_with_part_of_the_scattering_W_per_m_K": {"the change of the bonds alone, as if the guest had no mass": 21.1}, "other_conductivities_W_per_m_K": {"at 200 K": {"pure": 61.0, "with_defects": 29.8}, "at 400 K": {"pure": 26.2, "with_defects": 16.5}, "at 600 K": {"pure": 16.1, "with_defects": 11.4}, "with boundaries that limit free paths to 20 nm, at 300 K": {"pure": 6.14, "with_defects": 4.84}, "with boundaries that limit free paths to 100 nm, at 300 K": {"pure": 13.6, "with_defects": 8.63}, "with boundaries that limit free paths to 1000 nm, at 300 K": {"pure": 25.8, "with_defects": 13.7}}, "below_which_half_of_the_heat_is_carried_by_relaxation_times_at_300_K": {"frequency_THz": {"pure": 1.6}, "free_path_nm": {"pure": 250}}, "mean_scattering_rates_of_phonons_at_300_K_per_ns": {"0.5 THz": {"by_the_defects": 0.056, "by_their_bonds_alone": 0.056, "in_the_pure_crystal": 1.9}, "1 THz": {"by_the_defects": 2.1, "by_their_bonds_alone": 2.1, "in_the_pure_crystal": 5.0}, "1.5 THz": {"by_the_defects": 91, "by_their_bonds_alone": 91, "in_the_pure_crystal": 11}, "2 THz": {"by_the_defects": 54, "by_their_bonds_alone": 54, "in_the_pure_crystal": 44}, "3 THz": {"by_the_defects": 36, "by_their_bonds_alone": 36, "in_the_pure_crystal": 70}, "4 THz": {"by_the_defects": 81, "by_their_bonds_alone": 81, "in_the_pure_crystal": 130}}}, "lowest_resonance": {"frequency_THz": 1.4}, "the_guest's_neighbours": [{"to": "1 Ga", "distance_Å": 1.71, "stretching_constant_eV_per_Å2": 5.0}, {"to": "3 Ga", "distance_Å": 2.46, "stretching_constant_eV_per_Å2": -0.5}, {"to": "3 As", "distance_Å": 2.88, "stretching_constant_eV_per_Å2": 0.5}, {"to": "3 As", "distance_Å": 2.91, "stretching_constant_eV_per_Å2": 1.1}], "principal_stiffnesses_against_moving_that_atom_alone_eV_per_Å2": {"H": [1.8, 1.8, 6.9]}}}, "agreement": "At 300 K, 1e20 of these defects per cm³ lower the mean conductivity by 43% in r²SCAN, 44% in HSE06 and 43% in PBEsol. So the methods roughly agree on the added resistivity, whose largest value is 1.24 times the smallest. The lowest resonance is at 1.7 THz in r²SCAN, 1.8 THz in HSE06 and 1.4 THz in PBEsol.", "structure": {"host": {"cell_in_Å": {"r²SCAN": {"a": 5.672}, "HSE06": {"a": 5.667}, "PBEsol": {"a": 5.683}}, "sites_in_r²SCAN": [["Ga", "4a", 0.0, 0.0, 0.0], ["As", "4c", 0.25, 0.25, 0.25]], "starting_structure": "a measured one from the Crystallography Open Database"}, "the_guest's_place_in_r²SCAN_as_fractions_of_the_cell": [0.241, 0.26, 0.74], "nearby_atoms_in_r²SCAN_in_Å_from_the_guest_with_x_along_a_and_y_in_the_plane_of_a_and_b": [["H", 0.0, 0.0, 0.0], ["Ga", -0.97, 0.96, -0.96], ["Ga", -1.38, -1.45, 1.45], ["Ga", 1.45, 1.37, 1.45], ["Ga", 1.45, -1.45, -1.37], ["As", 0.09, 2.89, 0.1], ["As", 2.89, -0.05, 0.05], ["As", 0.09, -0.1, -2.89], ["As", 0.04, -0.05, 2.9], ["As", -2.89, -0.09, 0.09], ["As", 0.04, -2.9, 0.05]]}, "notes": {"on all the methods": ["These values are for this defect alone, spread at random, with no clusters or precipitates. The higher concentrations may be far more than the crystal can dissolve.", "A charged defect comes with free carriers or with other defects that balance its charge, and their own scattering is left out, as is any heat that carriers conduct. For a shallow dopant, the free carriers can scatter more than the dopant does.", "The charge's pull on the ions is included only within the supercell. In 16 tests in r²SCAN, carrying it on to 11 Å by Coulomb's law typically raised the added resistivity by about 10% (from −4 to +21%), so it's probably a little low here, unless other charges screen that pull. The rates at the lowest frequencies typically rose by half, and at most nearly threefold, while some others fell. In 56 more tests it moved the lowest resonance by over 10% in about a tenth, and at most by a factor of two.", "Spin–orbit coupling is left out.", "In r²SCAN, the added resistivity at 1e20 per cm³ changes by 1.1% without the finest mesh of wavevectors, by relaxation times.", "In the small supercell, one k-point leaves a force of up to 0.10 eV/Å in r²SCAN on the structure that was relaxed with several. So the defect feels its periodic images strongly there, and the other methods' differences from r²SCAN are less sure.", "The pure crystal's own force constants and scattering rates were calculated once beforehand, in 113 core-hours, which the runs below leave out.", "VASP prints its BRMIX warning once in a charged cell's first, rough run, since that starts from neutral atoms' density. That one is harmless."], "on PBEsol": ["Left free, it lost some of the symmetry of r²SCAN's structure in the small supercell, but gained under 1 meV by that. The single k-point lacks that symmetry too and is the likely cause, so it was relaxed again with the symmetry held, and that is the structure used."]}, "run_times": ["r²SCAN relaxation in VASP, 2 runs (65 to 217 atoms): 456 to 661 s each on 32 vCPUs (AMD EPYC, Intel Xeon).", "r²SCAN relaxation in VASP (65 atoms): 74 s on 16 vCPUs (AMD EPYC).", "r²SCAN force constants in VASP (65 atoms): 1,315 s on 16 vCPUs (AMD EPYC).", "the change in the force constants, and the supercell's stability, 4 runs: 1 to 2 s each on 4 vCPUs (AMD EPYC, Intel Xeon).", "r²SCAN force constants in VASP, 6 runs (217 atoms): 852 to 2,133 s each on 32 vCPUs (AMD EPYC, Intel Xeon).", "the T-matrix, and the Boltzmann equation in phono3py, 3 runs: 285 to 430 s each on 16 vCPUs (Intel Xeon).", "the scattering's phase shifts, for any resonances, 3 runs: 66 to 80 s each on 16 vCPUs (Intel Xeon).", "HSE06 relaxation in VASP (65 atoms): 349 s on 16 vCPUs (Intel Xeon).", "HSE06 force constants in VASP, 2 runs (65 atoms): 988 to 2,023 s each on 16 vCPUs (AMD EPYC).", "PBEsol relaxation in VASP, 2 runs (65 atoms): 76 to 111 s each on 16 vCPUs (AMD EPYC).", "PBEsol force constants in VASP (65 atoms): 487 s on 16 vCPUs (Intel Xeon)."]}